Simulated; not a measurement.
{"formula": "CsCl", "space_group": "Pm-3m", "property": "the elastic constants, and the bulk, shear and Young's moduli", "method": {"name": "small strains, starting from the crystal as relaxed in revTPSS", "program": "VASP 6.6.1", "run_in": "revTPSS", "as_run": ["VASP strained the relaxed crystal, in revTPSS."], "in_general": "The cell is strained slightly along each independent direction, its atoms are relaxed, and the elastic constants are read from the stresses, in the ground state's own method and magnetic order. The moduli are Hill's means for a dense polycrystal at 0 K. They say how a perfect crystal gives at first, and nothing of when it yields or breaks. Our DFT code, VASP or ABINIT gives the forces and stresses, and our own scripts fit the constants to them. Outside our DFT code they also relax the atoms, and they correct VASP's stress for its cutoff."}, "notes": ["VASP strained the relaxed crystal, in revTPSS."], "values": {"bulk_modulus_in_GPa": 15, "shear_modulus_in_GPa": 10, "Young's_modulus_in_GPa": 24}, "structure": {"cell": {"a": 4.149}, "sites": [["Cs", "1a", 0, 0, 0], ["Cl", "1b", 0.5, 0.5, 0.5]], "relaxed_in": "revTPSS", "starting_structure": "a measured one from the Crystallography Open Database"}, "notes_on_the_results": {"notes": ["Elastic constants in GPa (atoms relaxed under strains of about 1%): C₁₁ = 33.6, C₁₂ = 5.9, C₄₄ = 7.6.", "A polycrystal, by Hill's mean: bulk modulus 15.1 GPa, shear modulus 9.7 GPa, Young's modulus 23.9 GPa, Poisson's ratio 0.24."]}, "run_times": {"this_calculation": ["The learned potential PET-OMat, finite-difference Hessian to precondition DFT's relaxation, 2 runs (2 atoms): 1 s each on 4 vCPUs (AMD EPYC).", "VASP, revTPSS relaxation in a fixed cell for the elastic constants, 2 runs (2 atoms, 256 k-points, 1 step): 27 to 40 s each on 4 vCPUs (AMD EPYC).", "Together these used 4.6 vCPU-minutes."]}}